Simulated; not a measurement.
{"formula": "Cu6Sn5", "space_group": "C2/c", "property": "relaxed structure and ground state", "method": {"name": "r²SCAN", "program": "dft", "spin_orbit_shift_from": {"band gap": "r²SCAN+SOC", "formation energy": "r²SCAN+SOC"}, "in_general": "The crystal is relaxed with density functional theory in a plane-wave PAW code, using r²SCAN, a meta-GGA functional, with spin. DFT starts from a learned potential's guess (PET-MAD or PET-OMat) where that lies near the starting structure, and from the starting structure too where the guess goes far. A few collinear magnetic orders are tried wherever a moment survives, and the relaxation keeps the starting symmetry unless such an order lowers it. All this is at 0 K, for perfectly ordered crystals, without zero-point energy, spin–orbit coupling, a Hubbard U or long-range dispersion forces.", "caveats": ["Grey tin, the reference for Sn, really lies about 0.02 eV per atom below white tin, the metal (Mehl et al., arXiv:2010.07168), and r²SCAN makes that 0.13. So a metal's formation energy can be about 0.1 eV too high for each Sn atom, as our fit to measured intermetallics also finds, with a wide scatter. That changes its energy above competing phases only as far as elemental Sn is one of those competing phases."]}, "notes": ["Grey tin, the reference for Sn, really lies about 0.02 eV per atom below white tin, the metal (Mehl et al., arXiv:2010.07168), and r²SCAN makes that 0.13. So a metal's formation energy can be about 0.1 eV too high for each Sn atom, as our fit to measured intermetallics also finds, with a wide scatter. That changes its energy above competing phases only as far as elemental Sn is one of those competing phases."], "structure": {"cell": {"a": 10.985, "b": 7.275, "c": 9.833, "beta": 98.59}, "sites": [["Cu", "4a", 0, 0, 0], ["Cu", "4e", 0, 0.1616, 0.25], ["Cu", "8f", 0.1014, 0.475, 0.2034], ["Cu", "8f", 0.1937, 0.0045, 0.8915], ["Sn", "4e", 0, 0.8012, 0.25], ["Sn", "8f", 0.1081, 0.3373, 0.4707], ["Sn", "8f", 0.2136, 0.1557, 0.143]], "relaxed_in": "r²SCAN", "starting_structure": "a measured one from the Crystallography Open Database", "before_relaxation": {"space_group": "C2/c", "cell": {"a": 11.036, "b": 7.288, "c": 9.841, "beta": 98.81}, "sites": [["Cu", "4a", 0, 0, 0], ["Cu", "4e", 0, 0.1667, 0.25], ["Cu", "8f", 0.1, 0.4862, 0.2], ["Cu", "8f", 0.1959, 0.0069, 0.8917], ["Sn", "4e", 0, 0.8057, 0.25], ["Sn", "8f", 0.1083, 0.3472, 0.4666], ["Sn", "8f", 0.2116, 0.1667, 0.1442]]}}, "values": {"volume_Å3_per_atom": 17.66, "density_g_per_cm3": 8.33, "formation_energy_eV_per_atom": 0.019, "cohesive_energy_eV_per_atom": 3.59, "band_gap_eV": 0.0, "formation_energy_with_spin_orbit_eV_per_atom": 0.022, "band_gap_with_spin_orbit_eV": 0.0, "magnetic_order": "none"}, "measured": ["Measured at an unlisted temperature: a = 11.036 Å, b = 7.288 Å, c = 9.841 Å and β = 98.81° (Larsson et al., Acta Crystallographica B, 1994; COD 2101211). The relaxed volume is 0.7% smaller. In the measured cell, the relaxed fractional coordinates put every atom within 0.09 Å of its measured place."], "notes_on_the_results": {"notes": ["Relaxed Cu₆Sn₅: space group C2/c, 22 atoms in the primitive cell, 17.66 Å³ per atom, 8.33 g/cm³", "Neighbours: Cu1 has 4 Cu (2 at 2.52 and 2 at 2.72 Å) and 6 Sn (2 at 2.76, 2 at 2.79 and 2 at 2.85 Å). Cu2 has 6 Cu (2 at 2.61, 2 at 2.65 and 2 at 2.72 Å) and 5 Sn (1 at 2.62, 2 at 2.64 and 2 at 2.71 Å). Cu3 and Cu4 have 3 Cu at 2.52 to 2.65 Å and 6 Sn at 2.68 to 2.84 Å. Sn1 has 7 Cu at 2.62 to 2.85 Å and 4 Sn (2 at 3.31 and 2 at 3.34 Å). Sn2 and Sn3 have 7 Cu at 2.64 to 2.84 Å and 3 Sn at 3.31 to 3.34 Å.", "Formation energy: 0.019 eV per atom, from fcc Cu (space group Fm-3m) and grey Sn (space group Fd-3m).", "Magnetism: no moments. No lower state came from starting with parallel spins.", "Band gap (r²SCAN): none, so it is a metal. The density of states at the Fermi level, averaged over about 0.1 eV, is 0.30 per eV per atom.", "In r²SCAN it is a metal with spin–orbit coupling and without it. The coupling hardly changes the density of states at the Fermi level, though the value then rounds to 0.31.", "In r²SCAN the coupling raises the formation energy by 0.003 eV per atom, to 0.022."]}, "run_times": {"this_calculation": ["The learned potential PET-MAD, first guess at the structure, which DFT may not use (22 atoms): 21 s on 4 vCPUs (Intel Xeon).", "r²SCAN single point, 5 runs (22 atoms): from 8 s (96 k-points, light settings) to 19 s (256 k-points) on 16 vCPUs, summing to 69 s.", "r²SCAN relaxation, 2 runs (22 atoms, 4 steps): 14 s (100 k-points) and 30 s (256 k-points) on 16 vCPUs (AMD EPYC).", "r²SCAN single point with band energies (22 atoms, 120 k-points, bands at 179 k-points): 31 s on 16 vCPUs (AMD EPYC).", "r²SCAN single point with density of states (22 atoms, 48 k-points, 384-point k-mesh for the density of states): 16 s on 16 vCPUs (AMD EPYC).", "r²SCAN+SOC single point with density of states (22 atoms, 48 k-points, 384-point k-mesh for the density of states): 1.8 min on 16 vCPUs (AMD EPYC).", "Together these used 73 vCPU-minutes."]}}